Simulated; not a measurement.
{"formula": "Ca5Te3O14", "space_group": "Cmce", "property": "elastic stiffness", "method": {"name": "r²SCAN, from the stresses under strains of about 1% with the atoms relaxed, at 0 K", "program": "dft", "known_error": "In our tests of r²SCAN on semiconductors and insulators without moments, the bulk modulus was typically 6% from the measured one (167 crystals), and the shear modulus 4%, mostly too high (57)."}, "notes": ["The constants are the independent ones, in Voigt's notation, with x along a and y in the plane of a and b.", "The first three moduli are a polycrystal's, as Hill's means of Reuss's and Voigt's bounds, and they give the sound speeds and the Debye temperature. The hydrostatic bulk modulus is a single crystal's, in the limit of zero pressure. The minimum conductivity is Cahill's estimate of what vibrations alone would carry in the same solid fully disordered, at high temperature, and isn't the crystal's.", "An elastically stable crystal can still have unstable vibrations.", "The values leave out spin–orbit coupling.", "The remaining notes are on the crystal's structure and ground state.", "The gap in r²SCAN is typically 20 to 30% too narrow, by our tests."], "structure": {"cell": {"a": 10.443, "b": 10.397, "c": 10.477}, "sites": [["Ca", "4a", 0, 0, 0], ["Ca", "8e", 0.25, 0.0178, 0.25], ["Ca", "8f", 0, 0.2457, 0.7738], ["Te", "4b", 0.5, 0, 0], ["Te", "8c", 0.25, 0.25, 0], ["O", "8f", 0, 0.0552, 0.6695], ["O", "16g", 0.1272, 0.1206, 0.4367], ["O", "16g", 0.143, 0.1798, 0.1295], ["O", "16g", 0.165, 0.1317, 0.8879]], "relaxed_in": "r²SCAN", "starting_structure": "a calculated one from the Materials Project"}, "values": {"bulk_modulus_GPa": 128, "shear_modulus_GPa": 76.0, "young_modulus_GPa": 190, "poisson_ratio": 0.25, "elastically_stable": true, "elastic_constants_GPa": {"C11": 230, "C12": 85.7, "C13": 79.1, "C22": 233, "C23": 83.3, "C33": 200, "C44": 88.0, "C55": 72.5, "C66": 83.8}, "density_g_per_cm3": 4.71, "hydrostatic_bulk_modulus_GPa": 128, "bulk_modulus_bounds_GPa": [128, 129], "shear_modulus_bounds_GPa": [75.5, 76.5], "universal_anisotropy_index": 0.07, "bulk_over_shear_modulus": 1.69, "young_moduli_along_x_y_z_GPa": [185, 184, 158], "linear_compressibilities_along_x_y_z_per_TPa": [2.43, 2.29, 3.08], "longitudinal_sound_speed_km_per_s": 6.98, "transverse_sound_speed_km_per_s": 4.02, "mean_sound_speed_km_per_s": 4.46, "debye_temperature_K": 566, "minimum_lattice_thermal_conductivity_W_per_m_K": 1.5}, "ground_state": {"method": "r²SCAN", "program": "dft", "energy_above_hull_meV_per_atom": 0, "magnetic_order": "none"}, "run_times": {"this_property": ["r²SCAN relaxation in a fixed cell for the elastic constants, 7 runs (44 atoms, 32 k-points): from 16 s (2 steps) to 40 s (5 steps) on 16 vCPUs (AMD EPYC), summing to 3.6 min."]}}